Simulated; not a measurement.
{"formula": "Bi6VO12", "space_group": "R-3", "property": "Bader charges", "method": {"name": "r²SCAN, with Bader's analysis of the density", "program": "our DFT code", "known_error": "In our tests on over 100 crystals, our DFT code's and VASP's mean charges of an element differed by 0.01 e in the median, and by about 0.3 e at most, in perchlorates, where our DFT code's match a calculation with all the electrons."}, "notes": ["Sites are numbered by element in the order of the structure's list, and are given only where an element's atoms differ by 0.05 e or more.", "A Bader charge is not an oxidation state: in a salt it's usually smaller, and in an alloy it also counts how the atoms share the space.", "Our own script averages the atoms' charges, and gives any maximum of the density on a bond between two like atoms of a non-metal or metalloid to those atoms.", "Electrons between the atoms, as in an electride, count as an atom's unless the density has a maximum there.", "The values leave out spin–orbit coupling."], "caution": "The crystal's structure or ground state is in some doubt; see the notes after the results.", "values": {"mean_charges_e": {"Bi": 1.99, "V": 2.36, "O": -1.19}, "charges_of_unlike_sites_e": {"O1": -1.15, "O2": -1.23}, "mean_basin_volumes_Å3": {"Bi": 18.0, "V": 6.5, "O": 13.7}}, "structure": {"cell": {"a": 10.185, "c": 9.321}, "sites": [["Bi", "18f", 0.0494, 0.2452, 0.6642], ["V", "3a", 0, 0, 0], ["O", "18f", 0.0419, 0.1713, 0.8865], ["O", "18f", 0.0408, 0.2048, 0.3869]], "relaxed_in": "r²SCAN", "starting_structure": "a calculated one from the Alexandria database"}, "ground_state": {"method": "r²SCAN", "program": "our DFT code", "energy_above_hull_meV_per_atom": 103, "magnetic_order": "none"}, "notes_on_the_results": {"notes": ["The remaining notes are on the crystal's structure and ground state.", "By learned potentials' estimate, a mixture with Bi₃VO₇ (from OQMD, space group P-1), which is large and not calculated here, lies about 6 meV per atom below the lowest calculated mixture of competing phases. That is too little for an estimate to count, so the energy above the hull may be too low. The estimate rests on a structure that a learned potential relaxed, and DFT didn't.", "The ground state's Fermi level lies about 0.3 eV below a gap of about 1.5 eV, with 1 hole between them for every 19 atoms."]}, "run_times": {"this_property": ["Our DFT code, r²SCAN single point with Bader charges (19 atoms, 325 k-points): 13 s on 16 vCPUs (AMD EPYC)."]}}